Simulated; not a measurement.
{"formula": "Ca6VO8", "space_group": "I4/mmm", "property": "lattice thermal conductivity", "of": {"temperature_K": 300}, "method": {"name": "harmonic phonons by finite displacements in r²SCAN+U", "program": "Our DFT code for the forces and phonopy 4.13 for the interpolation, with our own scripts for the force constants and sums", "known_error": "In our tests of r²SCAN, 11 of 136 crystals with a measured structure had an imaginary mode, and in 7 crystals whose lowest mode was at 20i to 73i cm⁻¹, VASP's lay within 9 cm⁻¹ of it."}, "notes": ["Its magnetic state has less symmetry than its space group, as has any distortion that comes with it, which can split modes, and where it makes two kinds of one named point, the softer is listed.", "Wavevectors q are in the reciprocal axes of the conventional cell.", "The remaining notes are on the crystal's structure and ground state.", "r²SCAN+U can choose the wrong magnetic order, or give one to a crystal that really has none.", "A U can give moments to a compound with one d electron that really has none, as it does the metal SrVO₃, and VO₂, whose ions really pair.", "With a U, an order of the d orbitals can distort a crystal far more than it really does."], "caution": "Some of these results are doubtful; see the notes after them.", "values": {"conductivity_W_per_m_K": null}, "structure": {"cell": {"a": 6.633, "c": 9.419}, "sites": [["Ca", "4c", 0, 0.5, 0], ["Ca", "8f", 0.25, 0.25, 0.25], ["V", "2a", 0, 0, 0], ["O", "4d", 0, 0.5, 0.25], ["O", "4e", 0, 0, 0.2148], ["O", "8h", 0.2104, 0.2104, 0]], "relaxed_in": "r²SCAN+U (U = 1 eV on V)", "starting_structure": "a calculated one from the Alexandria database"}, "ground_state": {"method": "r²SCAN+U", "program": "our DFT code", "energy_above_hull_meV_per_atom": 28, "magnetic_order": "ferromagnetic", "kind_of_order_is_decided_in_this_method": false}, "notes_on_the_results": {"notes": ["No conductivity was calculated, since the Boltzmann equation needs every phonon to be real.", "There are imaginary modes at 5 of the 5 wavevectors that were calculated. The lowest calculated mode is 414i cm⁻¹ at the zone-boundary point q = (0, 0, 1). It has 94% of its kinetic energy on O, and moves the atoms mostly perpendicular to c. O moves furthest. So the crystal, as calculated, would distort at 0 K.", "In a magnet with a gap, an imaginary mode of over half the spectrum's highest frequency may mean that the electrons' calculated state is itself unstable, or nearly so, to another order of charges or orbitals. Its size may then be far off, and it needn't show that the real crystal distorts.", "Its d or f orbitals are ordered, and how its modes split depends on which of their states the search found.", "The remaining notes are on the crystal's structure and ground state.", "The crystal's structure is within 0.1 Å of space group Fm-3m.", "The crystal's relaxation began in space group Fm-3m with 15 atoms in the primitive cell, and didn't keep that symmetry.", "The magnetic order is undecided, since the lowest states are too close to rank with confidence.", "The gap depends on the order: in r²SCAN+U and on the same k-points, another state, with opposed spins and no net moment, has a gap that is 0.16 eV wider."]}, "run_times": {"this_property": ["Our DFT code, r²SCAN+U single point (15 atoms, 128 k-points, spin-polarised): 29 s on 4 vCPUs (AMD EPYC).", "Our DFT code, r²SCAN+U single point, 69 runs (spin-polarised): from 29 s (15 atoms, 128 k-points) to 3.2 min (30 atoms, 64 k-points) on 16 vCPUs, summing to 81 min.", "Our DFT code, PBEsol+U single point, 4 runs (15 atoms, spin-polarised): from 8 s (3×3×3 k-mesh, light settings) to 12 s (48 k-points) on 4 vCPUs (AMD EPYC), summing to 38 s.", "Our DFT code, PBEsol+U search for the lowest filling of the orbitals, 2 runs (15 atoms, 16 k-points, spin-polarised, light settings): 7 to 51 s each on 4 vCPUs (AMD EPYC).", "Our DFT code, PBEsol+U relaxation (15 atoms, 48 k-points, spin-polarised, 6 steps): 18 s on 4 vCPUs (AMD EPYC).", "Our DFT code, PBEsol+U relaxation (15 atoms, 200 k-points, spin-polarised, 2 steps): 12 s on 16 vCPUs (AMD EPYC).", "Our DFT code, PBEsol+U single point with band energies, 2 runs (15 atoms, 200 k-points, spin-polarised): 13 s (bands at 23 k-points) and 18 s (bands at 76 k-points) on 16 vCPUs (AMD EPYC).", "Our DFT code, PBEsol+U single point with band energies (15 atoms, 200 k-points, bands at 19 k-points, spin-polarised): 26 s on 4 vCPUs (AMD EPYC).", "Our DFT code, PBEsol+U DFPT permittivity and Born charges with their ground state (15 atoms, 5×5×5 k-mesh, 6×6×6 k-mesh for the field's response in a reduced basis, spin-polarised): 2.5 min on 16 vCPUs (AMD EPYC).", "phonopy, phonon spectrum and thermal properties from given force constants (15 atoms): 26 s on 4 vCPUs (Intel Xeon).", "phonopy, phonon density of states from given force constants (15 atoms): 13 s on 4 vCPUs (Intel Xeon).", "Together these used 23 vCPU-hours."]}}